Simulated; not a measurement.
{"formula": "Mg2FeIrAs2", "space_group": "P-1", "property": "relaxed structure and formation energy", "method": {"name": "r²SCAN", "program": "dft", "known_error": "On magnetic metals in our tests, it missed measured formation enthalpies by 0.08 eV per atom and volumes by 2% on average. Its competing phases and elements may have used any of our builds. Put on one zero, their energies agreed within 0.13 meV per atom in nine of ten, but about one magnetic run in fifty ended in another state."}, "notes": ["A learned potential took the relaxation's first steps, and DFT finished it. No distortion of lower symmetry was looked for, except any that an order of spins or orbitals brings, so the crystal may be unstable against one.", "The values with spin–orbit coupling rest on a further run, with no atom moved and the spins started along c. All the others leave it out.", "The hull is built from a list of measured and predicted phases of these elements, in the same method. Most of those were relaxed by a learned potential and then loosely by DFT, which in a few left the potential's cell as it was.", "In our tests the cohesive energies of 22 transition metals missed by 0.4 eV per atom on average, and a compound carries its elements' errors in proportion.", "The states at the Fermi level are averaged over about 0.1 eV.", "A label such as Mg1 counts that element's sites, in the structure's order.", "Our list of phases has no other structure of this formula, so none was compared.", "r²SCAN puts the magnetic metals Cr, Fe and Co too low in energy beside many of their compounds, so one that has been made can seem unstable, most of all where that element is among its competing phases. In our tests, the formation energies of CoSb, Co₂P, Zr₂Co, HfCo₂, FeGe, FeSi and Cr₃Si lay about 0.1 to 0.2 eV per atom above measured ones, but those of Pt's alloys with Cr or Fe (CrPt₃, FePt, FePt₃ and Fe₃Pt) lay about as far below.", "r²SCAN can give a metal moments that are too large, or that the real one lacks, and can choose the wrong order."], "caution": "Some of these results are doubtful; see the notes after them.", "values": {"formation_energy_eV_per_atom": -0.369, "energy_above_hull_meV_per_atom": 216, "cohesive_energy_eV_per_atom": 3.86, "band_gap_eV": 0.0, "states_at_fermi_level_per_eV_per_atom": 0.43, "unenhanced_sommerfeld_coefficient_mJ_per_K2_per_mol_of_atoms": 1.02, "density_g_per_cm3": 7.38, "volume_Å3_per_atom": 16.75, "magnetic_order": "antiferromagnetic", "kind_of_order_is_decided_in_this_method": true, "net_moment_μB_per_formula_unit": 0.0, "formation_energy_with_spin_orbit_eV_per_atom": -0.361, "band_gap_with_spin_orbit_eV": 0.0, "states_at_fermi_level_with_spin_orbit_per_eV_per_atom": 0.43, "dimensions_of_bonding": 3, "is_polar": false, "nearest_neighbours_Å": {"Fe–As": 2.46, "Ir–As": 2.52, "Mg–As": 2.66, "Mg–Ir": 2.68}, "neighbours": {"Mg1": "2 Ir at 2.69 and 2.90 Å, 5 As at 2.70 to 2.98 Å and 2 Fe at 2.83 Å", "Mg2": "5 As at 2.66 to 2.93 Å, 2 Ir at 2.68 and 2.80 Å and 2 Fe at 2.94 and 2.95 Å [1 more As at 3.46 Å]", "Fe": "4 As (2 at 2.46, 1 at 2.49 and 1 at 2.54 Å), 1 Fe at 2.50 Å, 2 Ir at 2.81 and 2.88 Å and 4 Mg (2 at 2.83, 1 at 2.94 and 1 at 2.95 Å) [FeAs₄ tetrahedron, angles 100 to 119°]", "Ir": "4 As at 2.52 to 2.75 Å, 4 Mg at 2.68 to 2.90 Å, 2 Fe at 2.81 and 2.88 Å and 2 Ir at 2.83 and 2.89 Å [IrAs₄ tetrahedron, angles 101 to 115°]", "As1": "2 Fe at 2.46 Å, 2 Ir at 2.54 and 2.71 Å and 5 Mg at 2.66 to 2.91 Å", "As2": "2 Fe at 2.49 and 2.54 Å, 2 Ir at 2.52 and 2.75 Å and 5 Mg at 2.70 to 2.98 Å"}, "shortest_distances_of_other_pairs_Å": {"Mg–Mg": 3.51}, "lowest_mixture_of_other_formulas": [{"formula": "Mg3As2", "space_group": "Ia-3", "share_of_atoms": 0.556, "formation_energy_eV_per_atom": -0.794, "structure_is_from": "the Materials Project"}, {"formula": "IrAs2", "space_group": "P2_1/c", "share_of_atoms": 0.167, "formation_energy_eV_per_atom": -0.555, "structure_is_from": "the Materials Project"}, {"formula": "FeIr", "space_group": "Pm-3m", "share_of_atoms": 0.167, "formation_energy_eV_per_atom": -0.2, "structure_is_by_analogy": true}, {"formula": "Fe3Ir", "space_group": "P4/mmm", "share_of_atoms": 0.111, "formation_energy_eV_per_atom": -0.164, "structure_is_by_analogy": true}], "energy_above_that_mixture_meV_per_atom": 216}, "structure": {"cell": {"a": 5.676, "b": 5.68, "c": 7.37, "alpha": 111.66, "beta": 112.25, "gamma": 90.9}, "sites": [["Mg", "2i", 0.1533, 0.3896, 0.3255], ["Mg", "2i", 0.3372, 0.0752, 0.6891], ["Fe", "2i", 0.2219, 0.5022, 0.0029], ["Ir", "2i", 0.2606, 0.0207, 0.0266], ["As", "2i", 0.1297, 0.8654, 0.2621], ["As", "2i", 0.3732, 0.5988, 0.7581]], "relaxed_in": "r²SCAN", "before_relaxation": {"source": "a calculated one from the Alexandria database", "space_group": "Ibam", "cell": {"a": 5.739, "b": 12.111, "c": 5.729}, "sites": [["Mg", "8j", 0.2386, 0.3429, 0], ["Fe", "4a", 0, 0, 0.25], ["Ir", "4b", 0.5, 0, 0.25], ["As", "8j", 0.2201, 0.1187, 0]]}}, "notes_on_the_results": {"notes": ["The crystal's relaxation began in space group Ibam with 12 atoms in the primitive cell, and didn't keep that symmetry.", "Through its 5 As, each Mg shares edges with 8 Mg, 2 Fe and 2 Ir, and corners with 4 Mg (Mg–As–Mg 156 to 165°), 6 Fe and 6 Ir. Through its 4 As, Fe shares edges with 4 Mg, 2 Fe and 2 Ir, and corners with 12 Mg and 4 Ir. Through its 4 As, Ir shares edges with 4 Mg, 2 Fe and 2 Ir, and corners with 12 Mg and 4 Fe.", "The formation energy is relative to hcp Mg, ferromagnetic bcc Fe, fcc Ir and black As (not its usual form).", "Against the structure on which the magnetic orders were first compared, the lowest one's relaxation strains the crystal by up to 2.8% and shifts atoms by up to 0.17 Å."]}, "run_times": {"relaxation_and_ground_state": ["The learned potential PET-OMat, first guess at the structure, which DFT may not use (12 atoms): 9 s on 4 vCPUs (Intel Xeon).", "r²SCAN single point, 2 runs (12 atoms): 21 s (245 k-points, light settings) and 26 s (48 k-points, spin-polarised) on 4 vCPUs (Intel Xeon).", "r²SCAN single point, 20 runs (spin-polarised): from 7 s (12 atoms, 256 k-points, light settings) to 1.9 min (48 atoms, 96 k-points, light settings) on 16 vCPUs, summing to 12 min.", "r²SCAN relaxation, 6 runs: from 16 s (12 atoms, 200 k-points, 7 steps) to 3.2 min (24 atoms, 98 k-points, spin-polarised, 10 steps) on 16 vCPUs, summing to 7.3 min.", "r²SCAN single point with band energies (24 atoms, 252 k-points, bands at 301 k-points, spin-polarised): 4.5 min on 16 vCPUs (Intel Xeon).", "r²SCAN single point with density of states (24 atoms, 48 k-points, 384-point k-mesh for the density of states, spin-polarised): 68 s on 16 vCPUs (AMD EPYC).", "r²SCAN+SOC single point with density of states (24 atoms, 48 k-points, 384-point k-mesh for the density of states): 3.0 min on 16 vCPUs (AMD EPYC).", "Together these used 7.4 vCPU-hours."]}}